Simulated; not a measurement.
{"formula": "ErP5O14", "space_group": "Pnma", "property": "effective masses", "method": {"name": "r²SCAN without spin–orbit coupling or phonons, as the bare bands' conductivity masses, averaged over each edge's carriers at 300 K", "program": "Our DFT code and BoltzTraP2 26.3.1"}, "notes": ["A carrier's mass is the harmonic mean over directions.", "The distance to the next band is the least at one k-point, among the states within 0.1 eV of the edge.", "A density-of-states mass gives the effective density of states at 300 K, and can lie under the conductivity mass where a band isn't parabolic.", "Real 4f levels, which are left out, can lie within the gap, and then take the place of a band edge.", "The remaining notes are on the crystal's structure and ground state.", "Er is calculated as trivalent, with its 4f electrons held in the core, so their moment and levels are left out. Its PAW file is pslibrary's, regenerated with an added f projector that was set by agreement with VASP.", "The gap in r²SCAN is usually too narrow, but the 4f levels that are left out, above all Pr's and Tb's, can really lie inside a wide gap, and make the real one narrower still."], "caution": "Some of these results are doubtful; see the notes after them.", "structure": {"cell": {"a": 8.698, "b": 12.67, "c": 8.932}, "sites": [["Er", "4c", 0.0195, 0.25, 0.0564], ["P", "4c", 0.4276, 0.25, 0.0074], ["P", "8d", 0.0089, 0.5818, 0.2974], ["P", "8d", 0.2429, 0.5697, 0.7736], ["O", "4c", 0.2709, 0.25, 0.9419], ["O", "4c", 0.4593, 0.25, 0.1691], ["O", "8d", 0.0056, 0.6357, 0.1525], ["O", "8d", 0.0256, 0.1529, 0.5638], ["O", "8d", 0.112, 0.5079, 0.6799], ["O", "8d", 0.1561, 0.1193, 0.1607], ["O", "8d", 0.1658, 0.5296, 0.3438], ["O", "8d", 0.1731, 0.6293, 0.898]], "relaxed_in": "r²SCAN", "starting_structure": "a calculated one from the Materials Project"}, "values": {"electron_mass_mₑ": 0.54, "electron_masses_by_direction_mₑ": {"along b": 0.51, "along c": 0.55, "along a": 0.57}, "electron_density_of_states_mass_mₑ": 0.54, "effective_density_of_conduction_states_at_300_K_per_cm3": 9.9e+18, "conduction_bottom_at": "Γ", "distance_to_the_next_conduction_band_eV": 0.76, "hole_mass_mₑ": 12, "hole_masses_by_direction_mₑ": {"along a": 7.8, "along c": 15, "along b": 22}, "hole_density_of_states_mass_mₑ": 8.4, "effective_density_of_valence_states_at_300_K_per_cm3": 6.1e+20, "valence_top_at": "Γ", "distance_to_the_next_valence_band_eV": 0.0}, "ground_state": {"method": "r²SCAN", "program": "our DFT code", "energy_above_hull_meV_per_atom": 0, "magnetic_order_without_4f_moments": "none"}, "notes_on_the_results": {"notes": ["A check of the slopes at some points suggests that the interpolation makes the holes about 13% too heavy."], "on_the_method": {"known_error": "We have no test on bands as narrow as its holes', whose masses depend strongly on the functional, and whose real carriers often hop as small polarons."}}, "run_times": {"this_property": ["Our DFT code, r²SCAN single point with band energies, 6 runs (80 atoms, 18 k-points): from 28 s (bands at 26 k-points) to 6.5 min (bands at 320 k-points) on 16 vCPUs, summing to 15 min.", "BoltzTraP2, band interpolation and Boltzmann transport (80 atoms, 20 bands, 266 irreducible k-points): 8 s on 4 vCPUs (AMD EPYC).", "Together these used 3.9 vCPU-hours."]}}